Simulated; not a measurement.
{"series": "Ir(cyclo[CCHCHCHCH])* → Ir* + cyclo[CCHCHCHCH]*, on the clean faces of conductors", "what_changes": "the face", "about": "These values are gathered from the members' own records, and the series may have further members that aren't given here. A pair of members is compared in the methods that have both. The methods disagree on it if two put it in opposite orders, each by more than any stated margin, and it's otherwise too close to tell if one is within that margin. Signs are counted likewise. A percentage is null where the mean size is within the margin. Agreement between methods doesn't show that they're right.", "quantities": [{"quantity": "the reaction's energy, in eV", "methods_and_checks": ["Plane-wave PAW DFT. rev-vdW-DF2 made the structures and vibrations, from starts that learned potentials proposed, and r²SCAN+rVV10, optB88-vdW and RPBE are single points on those structures. optB88-vdW is close kin to rev-vdW-DF2, so their agreement shows little, and RPBE has no dispersion, so it binds large fragments too weakly. A star marks what is adsorbed. Each fragment is alone in its cell on a clean face, where a film that grows is crowded and rough. Energies are electronic, with no zero-point energy unless they say so. Against 9 binding energies of H, O and small molecules on Ru, Rh and Ir, derived from measurements, the mean absolute error was 0.33 eV (29% of the mean size) in rev-vdW-DF2, 0.49 (43%) in r²SCAN+rVV10, 0.33 (29%) in optB88-vdW and 0.29 (25%) in RPBE. In rev-vdW-DF2, all of them were too strong. RPBE's error is mostly that of NH₃ and two alkanes, which it binds too weakly or not at all. In rev-vdW-DF2, 7 differences between them of over 0.2 eV (0.61 on average) were 25% off, and 100% had the right sign. So rev-vdW-DF2 missed our pass mark (0.2 eV and 25%, with differences under 50% off and 85% right in sign). Trends between faces are barely tested. No measured case had a halogen, a precursor or a large ligand, or was on Mo or a compound. In all 26 whole reactions that were checked against tabulated enthalpies (of metal halides, carbonyls and RuO₄), all four methods put the way from the gaseous precursor to the film too far uphill, by a mean 1.6 to 1.9 eV a molecule (47% to 57% of the mean size). Their spread doesn't show this error, and how it's shared among the steps is unknown."], "members": [{"member": "Ir(100)", "note": "Ir(cyclo[CCHCHCHCH])* has a ring that lies on the slab, and holds its Ir by only one carbon, so it's well on the way to splitting.", "rev-vdW-DF2": 0.23, "r²SCAN+rVV10": 0.31, "optB88-vdW": 0.17, "RPBE": 0.14}, {"member": "Ir(111)", "note": "Ir(cyclo[CCHCHCHCH])* has a ring that lies on the slab, and holds its Ir by only one carbon, so it's well on the way to splitting.", "rev-vdW-DF2": 0.56, "r²SCAN+rVV10": 0.59, "optB88-vdW": 0.57, "RPBE": 0.55}, {"member": "Ir(211)", "note": "Ir(cyclo[CCHCHCHCH])* has a ring that lies on the slab, and holds its Ir by only one carbon, so it's well on the way to splitting.", "rev-vdW-DF2": 0.27, "r²SCAN+rVV10": 0.16, "optB88-vdW": 0.32, "RPBE": 0.55}, {"member": "IrAl(110)", "rev-vdW-DF2": 1.21, "r²SCAN+rVV10": 1.41, "optB88-vdW": 1.07, "RPBE": 1.3}, {"member": "IrSi(011)", "rev-vdW-DF2": 1.16, "r²SCAN+rVV10": 1.21, "optB88-vdW": 1.08, "RPBE": 1.18}], "agreement": {"margin": 0.05, "all methods but RPBE": {"on_each_member's_sign": {"agree": 5, "disagree": 0}, "on_each_pair's_order": {"agree": 8, "disagree": 1, "too_close_to_tell": 1}}, "all methods": {"on_each_member's_sign": {"agree": 5, "disagree": 0}, "on_each_pair's_order": {"agree": 7, "disagree": 1, "too_close_to_tell": 2}}, "r²SCAN+rVV10 against rev-vdW-DF2": {"on_each_member's_sign": {"agree": 5, "disagree": 0}, "on_each_pair's_order": {"agree": 8, "disagree": 0, "too_close_to_tell": 2}, "mean_difference": 0.05, "mean_absolute_difference_as_percent_of_the_mean_size": 13.7, "mean_absolute_difference_in_changes_between_members_as_percent_of_their_mean_size": 23.5}, "optB88-vdW against rev-vdW-DF2": {"on_each_member's_sign": {"agree": 5, "disagree": 0}, "on_each_pair's_order": {"agree": 8, "disagree": 0, "too_close_to_tell": 2}, "mean_difference": -0.044, "mean_absolute_difference_as_percent_of_the_mean_size": 9.9, "mean_absolute_difference_in_changes_between_members_as_percent_of_their_mean_size": 16.5}, "RPBE against rev-vdW-DF2": {"on_each_member's_sign": {"agree": 5, "disagree": 0}, "on_each_pair's_order": {"agree": 7, "disagree": 0, "too_close_to_tell": 3}, "mean_difference": 0.058, "mean_absolute_difference_as_percent_of_the_mean_size": 14.3, "mean_absolute_difference_in_changes_between_members_as_percent_of_their_mean_size": 29.5}}}, {"quantity": "the barrier, as the rise from the reactants to the highest of them, the top and the products, in eV", "methods_and_checks": ["Plane-wave PAW DFT. rev-vdW-DF2 made the structures and vibrations, from starts that learned potentials proposed, and r²SCAN+rVV10, optB88-vdW and RPBE are single points on those structures. optB88-vdW is close kin to rev-vdW-DF2, so their agreement shows little, and RPBE has no dispersion, so it binds large fragments too weakly. A star marks what is adsorbed. Each fragment is alone in its cell on a clean face, where a film that grows is crowded and rough. Energies are electronic, with no zero-point energy unless they say so. Against 15 barriers of small molecules on Ru, Rh, Ir and NiAl, derived from measurements (three are those of functionals that match molecular beams, one of them RPBE), the mean absolute error was 0.41 eV (46% of the mean size) in rev-vdW-DF2, 0.50 (55%) in r²SCAN+rVV10, 0.35 (39%) in optB88-vdW and 0.16 (18%) in RPBE. On average rev-vdW-DF2 put the 7 from the gas 0.56 eV (77%) too low, the 5 splittings on the surface 0.29 eV (31%) too low and the 3 recombinations 0.28 eV (22%) too high. In rev-vdW-DF2, 29 differences between them of over 0.2 eV (0.87 on average) were 58% off, and 86% had the right sign. So rev-vdW-DF2 missed our pass mark (0.2 eV and 25%, with differences under 50% off and 85% right in sign). RPBE met it. Trends between faces are barely tested. No measured case had a halogen, a precursor or a large ligand, or was on Mo or a silicide. In all 26 whole reactions that were checked against tabulated enthalpies (of metal halides, carbonyls and RuO₄), all four methods put the way from the gaseous precursor to the film too far uphill, by a mean 1.6 to 1.9 eV a molecule (47% to 57% of the mean size). Their spread doesn't show this error, and how it's shared among the steps is unknown."], "members": [{"member": "Ir(100)", "note": "Ir(cyclo[CCHCHCHCH])* has a ring that lies on the slab, and holds its Ir by only one carbon, so it's well on the way to splitting.", "rev-vdW-DF2": 0.52, "r²SCAN+rVV10": 0.62, "optB88-vdW": 0.48, "RPBE": 0.48}, {"member": "Ir(111)", "note": "Ir(cyclo[CCHCHCHCH])* has a ring that lies on the slab, and holds its Ir by only one carbon, so it's well on the way to splitting.", "rev-vdW-DF2": 1.0, "r²SCAN+rVV10": 1.09, "optB88-vdW": 0.88, "RPBE": 0.82}, {"member": "Ir(211)", "note": "Ir(cyclo[CCHCHCHCH])* has a ring that lies on the slab, and holds its Ir by only one carbon, so it's well on the way to splitting.", "r²SCAN+rVV10": 1.43, "optB88-vdW": 1.32, "RPBE": 1.32}, {"member": "IrAl(110)", "rev-vdW-DF2": 1.31, "r²SCAN+rVV10": 1.52, "optB88-vdW": 1.19, "RPBE": 1.43}, {"member": "IrSi(011)", "note": "On a rigid slab the saddle has no imaginary mode, so its lowest one is left out of the rates.", "rev-vdW-DF2": 1.57, "r²SCAN+rVV10": 1.79, "optB88-vdW": 1.45, "RPBE": 1.66}]}]}